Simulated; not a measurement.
{"formula": "Ru2As3", "space_group": "C2/m", "property": "electric field gradients and quadrupole couplings", "method": {"name": "r²SCAN", "program": "dft", "known_error": "In our tests on 74 crystals, 83 quadrupole couplings of various elements lay typically 10% from the measured ones, and within 25% four times in five, though small ones can be far off."}, "notes": ["The gradients are for atoms at rest. Vzz is the tensor's principal value of largest size. A coupling is the size of eQVzz/h, for the isotope's tabulated quadrupole moment Q (Stone, IAEA, INDC(NDS)-0833, 2021). A site's number counts its element's sites in the structure's order."], "caution": "Some of these results are doubtful; see the notes after them.", "structure": {"cell": {"a": 12.125, "b": 3.618, "c": 8.817, "beta": 121.59}, "sites": [["Ru", "4i", 0.1395, 0, 0.356], ["Ru", "4i", 0.2485, 0, 0.1313], ["As", "4i", 0.0951, 0, 0.8154], ["As", "4i", 0.3806, 0, 0.4651], ["As", "4i", 0.3904, 0, 0.8599]], "relaxed_in": "r²SCAN", "starting_structure": "a guess, made by putting other elements into another crystal's structure, and relaxing or resizing it with learned potentials"}, "values": {"sites": {"Ru1": {"Vzz_1e21_V_per_m2": -2.58, "asymmetry": 0.99, "isotope": "101Ru", "quadrupole_coupling_size_MHz": 28.7, "highest_NQR_line_MHz": 7.61}, "Ru2": {"Vzz_1e21_V_per_m2": -5.97, "asymmetry": 0.16, "isotope": "101Ru", "quadrupole_coupling_size_MHz": 66.4, "highest_NQR_line_MHz": 19.8}, "As1": {"Vzz_1e21_V_per_m2": -12.4, "asymmetry": 0.59, "Vzz_axis": "towards a neighbouring Ru", "isotope": "75As", "quadrupole_coupling_size_MHz": 93.2, "highest_NQR_line_MHz": 49.2}, "As2": {"Vzz_1e21_V_per_m2": -4.25, "asymmetry": 0.36, "Vzz_axis": "at 46° to its shortest bond (to Ru)", "isotope": "75As", "quadrupole_coupling_size_MHz": 32.0, "highest_NQR_line_MHz": 16.3}, "As3": {"Vzz_1e21_V_per_m2": -9.68, "asymmetry": 0.7, "Vzz_axis": "along b", "isotope": "75As", "quadrupole_coupling_size_MHz": 72.8, "highest_NQR_line_MHz": 39.3}}}, "ground_state": {"method": "r²SCAN", "program": "dft", "energy_above_hull_meV_per_atom": 92, "magnetic_order": "none"}, "notes_on_the_results": {"notes": ["By Löwdin's projections, As1's p orbital along the axis of Vzz holds 1.20 electrons, and the two across it 1.07 each on average; As2's p orbital along the axis of Vzz holds 1.15 electrons, and the two across it 1.10 each on average; As3's p orbital along the axis of Vzz holds 1.20 electrons, and the two across it 1.06 each on average. These counts move charge from anions to cations, so they compare only between sites with like neighbours, and to about 0.03 electron. In our tests an imbalance of under 0.2 electron followed the gradient poorly.", "At Ru1 and Ru2, a coarser mesh of k-points may change the gradient by up to a quarter, or by 0.04 × 10²¹ V/m² where it is small.", "Where the asymmetry is near 1, Vzz's sign and axis say little."]}, "run_times": {"this_property": ["r²SCAN single point with electric field gradients, 2 runs (10 atoms): 33 s (1,152 k-points) and 83 s (2,400 k-points) on 16 vCPUs (Intel Xeon).", "r²SCAN single point (10 atoms, 540 k-points): 26 s on 16 vCPUs (Intel Xeon).", "Together these used 38 vCPU-minutes."]}}